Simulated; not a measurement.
{"series": "Ions by the loss of H from MH2(vinyl), in the gas", "what_changes": "the central atom, M", "about": "These values are gathered from the members' own records, and the series may have further members that aren't given here. A pair of members is compared in the methods that have both. The methods disagree on it if two put it in opposite orders, each by more than any stated margin, and it's otherwise too close to tell if one is within that margin. Signs are counted likewise. A percentage is null where the mean size is within the margin. Agreement between methods doesn't show that they're right.", "quantities": [{"quantity": "the threshold at 0 K of dissociative attachment, with the electron on what is lost, in eV", "methods_and_checks": ["A threshold is the least energy that an electron has to bring for the parts at rest, with no barrier or resonance calculated, and a negative one means that the step gives out energy. Single points in PySCF, in a triple-zeta basis with diffuse functions (quadruple zeta for CCSD(T)), on ωB97X-D3(BJ) structures, with a shared spin–orbit shift and, unless the value is vertical, zero-point energy. A member may never have been made. Each ion has the lowest form that any start reached. Other isomers weren't searched for, and may lie lower. Thresholds of attachment aren't checked against measurements."], "members": [{"member": "e⁻ + BH2(vinyl) → BH(vinyl) + H⁻", "ωB97M-V": 3.6, "PBE0-D3(BJ)": 3.57, "r²SCAN-D4": 3.39, "B2GP-PLYP-D3(BJ)": 3.86, "CCSD(T)": 3.72}, {"member": "e⁻ + AlH2(vinyl) → AlH(vinyl) + H⁻", "ωB97M-V": 2.93, "PBE0-D3(BJ)": 2.83, "r²SCAN-D4": 2.77, "B2GP-PLYP-D3(BJ)": 3.04, "CCSD(T)": 2.91}, {"member": "e⁻ + SiH2(vinyl) → SiH(vinyl) + H⁻", "ωB97M-V": 1.94, "PBE0-D3(BJ)": 2.33, "r²SCAN-D4": 2.42, "B2GP-PLYP-D3(BJ)": 2.29, "CCSD(T)": 2.08}, {"member": "e⁻ + GeH2(vinyl) → GeH(vinyl) + H⁻", "ωB97M-V": 1.48, "PBE0-D3(BJ)": 1.75, "r²SCAN-D4": 1.81, "B2GP-PLYP-D3(BJ)": 1.74, "CCSD(T)": 1.61}, {"member": "e⁻ + SnH2(vinyl) → SnH(vinyl) + H⁻", "ωB97M-V": 1.17, "PBE0-D3(BJ)": 1.34, "r²SCAN-D4": 1.36, "B2GP-PLYP-D3(BJ)": 1.3, "CCSD(T)": 1.18}, {"member": "e⁻ + PH2(vinyl) → PH(vinyl) + H⁻", "ωB97M-V": 2.48, "PBE0-D3(BJ)": 2.49, "r²SCAN-D4": 2.34, "B2GP-PLYP-D3(BJ)": 2.66, "CCSD(T)": 2.52}, {"member": "e⁻ + AsH2(vinyl) → AsH(vinyl) + H⁻", "ωB97M-V": 2.18, "PBE0-D3(BJ)": 2.25, "r²SCAN-D4": 2.14, "B2GP-PLYP-D3(BJ)": 2.38, "CCSD(T)": 2.24}, {"member": "e⁻ + SbH2(vinyl) → SbH(vinyl) + H⁻", "ωB97M-V": 1.95, "PBE0-D3(BJ)": 2.04, "r²SCAN-D4": 1.93, "B2GP-PLYP-D3(BJ)": 2.14, "CCSD(T)": 2.0}], "agreement": {"margin": 0.05, "all methods": {"on_each_member's_sign": {"agree": 8, "disagree": 0}, "on_each_pair's_order": {"agree": 25, "disagree": 2, "too_close_to_tell": 1}}, "PBE0-D3(BJ) against ωB97M-V": {"on_each_member's_sign": {"agree": 8, "disagree": 0}, "on_each_pair's_order": {"agree": 26, "disagree": 1, "too_close_to_tell": 1}, "mean_difference": 0.109, "mean_absolute_difference_as_percent_of_the_mean_size": 6.4, "mean_absolute_difference_in_changes_between_members_as_percent_of_their_mean_size": 20.8}, "r²SCAN-D4 against ωB97M-V": {"on_each_member's_sign": {"agree": 8, "disagree": 0}, "on_each_pair's_order": {"agree": 25, "disagree": 2, "too_close_to_tell": 1}, "mean_difference": 0.0537, "mean_absolute_difference_as_percent_of_the_mean_size": 8.9, "mean_absolute_difference_in_changes_between_members_as_percent_of_their_mean_size": 31.8}, "B2GP-PLYP-D3(BJ) against ωB97M-V": {"on_each_member's_sign": {"agree": 8, "disagree": 0}, "on_each_pair's_order": {"agree": 27, "disagree": 0, "too_close_to_tell": 1}, "mean_difference": 0.21, "mean_absolute_difference_as_percent_of_the_mean_size": 9.5, "mean_absolute_difference_in_changes_between_members_as_percent_of_their_mean_size": 9.9}, "CCSD(T) against ωB97M-V": {"on_each_member's_sign": {"agree": 8, "disagree": 0}, "on_each_pair's_order": {"agree": 27, "disagree": 0, "too_close_to_tell": 1}, "mean_difference": 0.0663, "mean_absolute_difference_as_percent_of_the_mean_size": 3.2, "mean_absolute_difference_in_changes_between_members_as_percent_of_their_mean_size": 7.5}}}, {"quantity": "the threshold at 0 K of dissociative ionisation, in eV", "methods_and_checks": ["A threshold is the least energy that an electron has to bring for the parts at rest, with no barrier or resonance calculated, and a negative one means that the step gives out energy. Single points in PySCF, in a triple-zeta basis with diffuse functions (quadruple zeta for CCSD(T)), on ωB97X-D3(BJ) structures, with a shared spin–orbit shift and, unless the value is vertical, zero-point energy. A member may never have been made. Each ion has the lowest form that any start reached. Other isomers weren't searched for, and may lie lower. The check that follows covers only the members that are marked as within it. On 16 measured thresholds of dissociative ionisation (of halomethanes, three hydrides and three carbonyls), ωB97M-V is off by a mean of 0.25 eV (2.1%), which passes the limit of 3% that was set beforehand, as do its trends."], "members": [{"member": "e⁻ + BH2(vinyl) → BH(vinyl)⁺ + H + 2 e⁻", "ωB97M-V": 11.26, "PBE0-D3(BJ)": 11.27, "r²SCAN-D4": 11.29, "B2GP-PLYP-D3(BJ)": 11.24, "CCSD(T)": 11.38}, {"member": "e⁻ + AlH2(vinyl) → AlH(vinyl)⁺ + H + 2 e⁻", "ωB97M-V": 10.19, "PBE0-D3(BJ)": 10.13, "r²SCAN-D4": 10.23, "B2GP-PLYP-D3(BJ)": 10.14, "CCSD(T)": 10.29}, {"member": "e⁻ + SiH2(vinyl) → SiH(vinyl)⁺ + H + 2 e⁻", "ωB97M-V": 10.94, "PBE0-D3(BJ)": 10.98, "r²SCAN-D4": 11.08, "B2GP-PLYP-D3(BJ)": 10.89, "CCSD(T)": 11.1}, {"member": "e⁻ + GeH2(vinyl) → GeH(vinyl)⁺ (rearranged) + H + 2 e⁻", "note": "GeH(vinyl)⁺ has 1 stretched or broken Ge–H bond (2.71 Å), 1 new Ge–C contact at a bonding distance (2.21 Å) and 1 new C–H contact at a bonding distance (1.09 Å). So this value isn't comparable with an intact ion's.", "ωB97M-V": 9.51, "PBE0-D3(BJ)": 9.51, "r²SCAN-D4": 9.7, "B2GP-PLYP-D3(BJ)": 9.55, "CCSD(T)": 9.78}, {"member": "e⁻ + SnH2(vinyl) → SnH(vinyl)⁺ (rearranged) + H + 2 e⁻", "note": "SnH(vinyl)⁺ has 1 stretched or broken Sn–H bond (2.91 Å), 1 new Sn–C contact at a bonding distance (2.46 Å) and 1 new C–H contact at a bonding distance (1.09 Å). So this value isn't comparable with an intact ion's.", "ωB97M-V": 8.52, "PBE0-D3(BJ)": 8.39, "r²SCAN-D4": 8.53, "B2GP-PLYP-D3(BJ)": 8.33, "CCSD(T)": 8.59}, {"member": "e⁻ + AsH2(vinyl) → AsH(vinyl)⁺ + H + 2 e⁻", "ωB97M-V": 11.02, "PBE0-D3(BJ)": 11.01, "r²SCAN-D4": 11.11, "B2GP-PLYP-D3(BJ)": 10.93, "CCSD(T)": 11.11}, {"member": "e⁻ + SbH2(vinyl) → SbH(vinyl)⁺ + H + 2 e⁻", "ωB97M-V": 10.49, "PBE0-D3(BJ)": 10.43, "r²SCAN-D4": 10.52, "B2GP-PLYP-D3(BJ)": 10.35, "CCSD(T)": 10.5}], "agreement": {"margin": 0.05, "all methods": {"on_each_member's_sign": {"agree": 7, "disagree": 0}, "on_each_pair's_order": {"agree": 20, "disagree": 0, "too_close_to_tell": 1}}, "PBE0-D3(BJ) against ωB97M-V": {"on_each_member's_sign": {"agree": 7, "disagree": 0}, "on_each_pair's_order": {"agree": 20, "disagree": 0, "too_close_to_tell": 1}, "mean_difference": -0.03, "mean_absolute_difference_as_percent_of_the_mean_size": 0.4, "mean_absolute_difference_in_changes_between_members_as_percent_of_their_mean_size": 5.9}, "r²SCAN-D4 against ωB97M-V": {"on_each_member's_sign": {"agree": 7, "disagree": 0}, "on_each_pair's_order": {"agree": 20, "disagree": 0, "too_close_to_tell": 1}, "mean_difference": 0.0757, "mean_absolute_difference_as_percent_of_the_mean_size": 0.7, "mean_absolute_difference_in_changes_between_members_as_percent_of_their_mean_size": 6.8}, "B2GP-PLYP-D3(BJ) against ωB97M-V": {"on_each_member's_sign": {"agree": 7, "disagree": 0}, "on_each_pair's_order": {"agree": 20, "disagree": 0, "too_close_to_tell": 1}, "mean_difference": -0.0714, "mean_absolute_difference_as_percent_of_the_mean_size": 0.8, "mean_absolute_difference_in_changes_between_members_as_percent_of_their_mean_size": 8.1}, "CCSD(T) against ωB97M-V": {"on_each_member's_sign": {"agree": 7, "disagree": 0}, "on_each_pair's_order": {"agree": 20, "disagree": 0, "too_close_to_tell": 1}, "mean_difference": 0.117, "mean_absolute_difference_as_percent_of_the_mean_size": 1.1, "mean_absolute_difference_in_changes_between_members_as_percent_of_their_mean_size": 8.3}}}, {"quantity": "the threshold at 0 K of dissociative attachment, with the electron on what remains, in eV", "methods_and_checks": ["A threshold is the least energy that an electron has to bring for the parts at rest, with no barrier or resonance calculated, and a negative one means that the step gives out energy. Single points in PySCF, in a triple-zeta basis with diffuse functions (quadruple zeta for CCSD(T)), on ωB97X-D3(BJ) structures, with a shared spin–orbit shift and, unless the value is vertical, zero-point energy. A member may never have been made. Each ion has the lowest form that any start reached. Other isomers weren't searched for, and may lie lower. Thresholds of attachment aren't checked against measurements."], "members": [{"member": "e⁻ + BH2(vinyl) → BH(vinyl)⁻ (rearranged) + H", "note": "BH(vinyl)⁻ has 1 stretched or broken C–H bond (2.30 Å) and 1 new B–H contact at a bonding distance (1.22 Å). So this value isn't comparable with an intact ion's.", "ωB97M-V": 2.11, "PBE0-D3(BJ)": 2.04, "r²SCAN-D4": 1.99, "B2GP-PLYP-D3(BJ)": 2.16, "CCSD(T)": 2.13}, {"member": "e⁻ + AlH2(vinyl) → AlH(vinyl)⁻ + H", "ωB97M-V": 2.56, "PBE0-D3(BJ)": 2.43, "r²SCAN-D4": 2.53, "B2GP-PLYP-D3(BJ)": 2.58, "CCSD(T)": 2.5}, {"member": "e⁻ + SiH2(vinyl) → SiH(vinyl)⁻ + H", "ωB97M-V": 1.81, "PBE0-D3(BJ)": 1.78, "r²SCAN-D4": 1.81, "B2GP-PLYP-D3(BJ)": 1.88, "CCSD(T)": 1.83}, {"member": "e⁻ + GeH2(vinyl) → GeH(vinyl)⁻ + H", "ωB97M-V": 1.32, "PBE0-D3(BJ)": 1.27, "r²SCAN-D4": 1.27, "B2GP-PLYP-D3(BJ)": 1.33, "CCSD(T)": 1.34}, {"member": "e⁻ + SnH2(vinyl) → SnH(vinyl)⁻ + H", "ωB97M-V": 0.87, "PBE0-D3(BJ)": 0.78, "r²SCAN-D4": 0.77, "B2GP-PLYP-D3(BJ)": 0.78, "CCSD(T)": 0.81}, {"member": "e⁻ + AsH2(vinyl) → AsH(vinyl)⁻ + H", "ωB97M-V": 1.72, "PBE0-D3(BJ)": 1.62, "r²SCAN-D4": 1.59, "B2GP-PLYP-D3(BJ)": 1.67, "CCSD(T)": 1.69}, {"member": "e⁻ + SbH2(vinyl) → SbH(vinyl)⁻ + H", "ωB97M-V": 1.43, "PBE0-D3(BJ)": 1.34, "r²SCAN-D4": 1.33, "B2GP-PLYP-D3(BJ)": 1.38, "CCSD(T)": 1.39}], "agreement": {"margin": 0.05, "all methods": {"on_each_member's_sign": {"agree": 7, "disagree": 0}, "on_each_pair's_order": {"agree": 20, "disagree": 0, "too_close_to_tell": 1}}, "PBE0-D3(BJ) against ωB97M-V": {"on_each_member's_sign": {"agree": 7, "disagree": 0}, "on_each_pair's_order": {"agree": 21, "disagree": 0}, "mean_difference": -0.08, "mean_absolute_difference_as_percent_of_the_mean_size": 4.7, "mean_absolute_difference_in_changes_between_members_as_percent_of_their_mean_size": 6.0}, "r²SCAN-D4 against ωB97M-V": {"on_each_member's_sign": {"agree": 7, "disagree": 0}, "on_each_pair's_order": {"agree": 21, "disagree": 0}, "mean_difference": -0.0757, "mean_absolute_difference_as_percent_of_the_mean_size": 4.5, "mean_absolute_difference_in_changes_between_members_as_percent_of_their_mean_size": 8.8}, "B2GP-PLYP-D3(BJ) against ωB97M-V": {"on_each_member's_sign": {"agree": 7, "disagree": 0}, "on_each_pair's_order": {"agree": 20, "disagree": 0, "too_close_to_tell": 1}, "mean_difference": -0.00571, "mean_absolute_difference_as_percent_of_the_mean_size": 2.9, "mean_absolute_difference_in_changes_between_members_as_percent_of_their_mean_size": 10.7}, "CCSD(T) against ωB97M-V": {"on_each_member's_sign": {"agree": 7, "disagree": 0}, "on_each_pair's_order": {"agree": 20, "disagree": 0, "too_close_to_tell": 1}, "mean_difference": -0.0186, "mean_absolute_difference_as_percent_of_the_mean_size": 2.1, "mean_absolute_difference_in_changes_between_members_as_percent_of_their_mean_size": 6.5}}}]}